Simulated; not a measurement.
{"formula": "RhPdCuSb", "space_group": "F-43m", "property": "Mössbauer parameters", "of": {"nucleus": "121Sb"}, "method": {"name": "r²SCAN", "program": "dft", "known_error": "In our tests its isomer shifts missed 16 measured ones by 0.5 mm/s on average, and its quadrupole couplings missed 83 measured ones of various elements, three of them Sb's, by 10% in the median."}, "notes": ["The parameters are for atoms at rest. Velocities are for the γ ray of 37.13 keV.", "The isomer shift is against InSb, from the density at the nucleus by a straight line that is fitted to the measured shifts of 16 sites. In our tests that line put InSb itself at +0.47 mm/s, and not at zero. How well it ranks similar crystals hasn't been tested.", "The values leave out spin–orbit coupling."], "values": {"sites": {"Sb": {"isomer_shift_mm_per_s": 2.85, "quadrupole_coupling_mm_per_s": 0}}}, "structure": {"cell": {"a": 6.232}, "sites": [["Rh", "4a", 0, 0, 0], ["Pd", "4b", 0.5, 0.5, 0.5], ["Cu", "4c", 0.25, 0.25, 0.25], ["Sb", "4d", 0.75, 0.75, 0.75]], "relaxed_in": "r²SCAN", "starting_structure": "a calculated one from the Alexandria database"}, "ground_state": {"method": "r²SCAN", "program": "dft", "energy_above_hull_meV_per_atom": 88, "magnetic_order": "none"}, "notes_on_the_results": {"notes": ["By Löwdin's projections, Sb's valence shell holds 1.50 s and 3.43 p electrons. These counts move charge from anions to cations, so they compare only between sites with like neighbours, and to about 0.03 electron. In a few test crystals an s electron was worth about −19 mm/s of shift, and a p electron +1."]}, "run_times": {"this_property": ["r²SCAN single point with electric field gradients, 2 runs (4 atoms): 25 s (19×19×19 k-mesh) and 48 s (25×25×25 k-mesh) on 4 vCPUs (AMD EPYC).", "r²SCAN single point (4 atoms, 15×15×15 k-mesh): 19 s on 4 vCPUs (AMD EPYC).", "Together these used 6.1 vCPU-minutes."]}}